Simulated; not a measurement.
{"formula": "Ca2PtAu", "space_group": "Fm-3m", "property": "optical response and colour of a metal", "method": {"name": "r²SCAN", "program": "dft", "known_error": "In our tests on 21 metals, its reflectance near 633 nm missed the measured one by 4 percentage points in the median, but by 19 to 28 in copper, TiN and AuAl₂, and in an earlier test by 38 in VN."}, "notes": ["The spectrum is that of independent particles, without local fields or spin–orbit coupling. The free electrons' damping isn't calculated, but taken as 0.1 eV. The transitions between bands are smeared by 0.1 eV, and their lifetimes, which would smooth peaks and dips, are left out.", "A reflectance is a flat surface's at normal incidence, and the colour is that of its mirror reflection in daylight. They and ε are means over polarisations. The film is free-standing and has that mean ε, and the sunlight is AM1.5G. The sphere is far smaller than the wavelength, and a value for a range is a mean over photon energy.", "r²SCAN puts the filled d bands of Au too high, so any transitions from them begin too low, in a true metal by some tenths of an eV.", "The lowest plasmon is taken as the first energy at which ε₁ rises through zero with an ε₂ under 2, or under 5 if that zero is sharp. The strongest peak of energy loss can lie far higher."], "caution": "The crystal's structure or ground state is in some doubt; see the notes after the results.", "structure": {"cell": {"a": 7.073}, "sites": [["Ca", "8c", 0.25, 0.25, 0.25], ["Pt", "4a", 0, 0, 0], ["Au", "4b", 0.5, 0.5, 0.5]], "relaxed_in": "r²SCAN", "starting_structure": "a calculated one from the Alexandria database"}, "values": {"unscreened_plasma_energy_of_free_electrons_eV": 5.99, "lowest_plasmon_eV": 5.69, "interband_onset_eV": null, "reflectance_percent": {"450 nm": 56, "550 nm": 62, "633 nm": 66, "650 nm": 65}, "permittivity_at_633_nm": {"ε1": -11, "ε2": 20}, "interband_ε2": {"0.5 eV": 2.2, "0.75 eV": 1.9, "1 eV": 3.6, "1.25 eV": 7.3, "1.5 eV": 15, "2 eV": 18, "3 eV": 6.5, "5 eV": 4.1}, "plasmonic_quality_−ε1/ε2_at_633_nm": 0.53, "colour_CIELAB": {"L*": 83, "a*": 1, "b*": 6, "C*": 6}, "sunlight_absorbed_by_an_opaque_piece_percent": 37, "daylight_through_a_10_nm_film_percent": 31, "absorption_of_a_small_sphere_in_water_um2_per_um3": {"400 to 700 nm": 25, "700 to 1350 nm": 8.1}, "mean_interband_ε2_from_800_to_2500_nm": 5.6}, "ground_state": {"method": "r²SCAN", "program": "dft", "energy_above_hull_meV_per_atom": 45, "magnetic_order": "none"}, "notes_on_the_results": {"notes": ["The mean ε₁ first rises through zero at 1.32 eV, but with an ε₂ of 10 that is too damped to count as a plasmon. The lowest zero that is sharp, or has little loss, is the plasmon at 5.69 eV.", "Up to 8 eV, the mean ε₂ of the transitions between bands has local peaks of 28 at 1.8 eV, 6.9 at 5.4 eV and 6.0 at 6.1 eV. It is already over 1 at 0.3 eV, the lowest energy that is looked at, so no onset is given. A clear window, in which it stays under 1 just above the plasmon, is looked for only where the plasmon lies under 5 eV.", "Between 0.5 and 5 eV, a small sphere of it in water absorbs with its most prominent peak at 4.00 eV, where its cross-section for each volume is 85 μm² per μm³ and ε is −1.3 + 3.8i. The sphere's plasmon needs ε₁ near −3.5 and a small ε₂.", "The remaining notes are on the crystal's structure and ground state.", "The crystal lies 45 meV per atom above another structure of this formula, one from Alexandria in space group P2_1/m."]}, "run_times": {"this_property": ["r²SCAN single point with independent-particle optics (4 atoms, 9×9×9 k-mesh, 71 bands, k·p interpolation between the k-points): 32 s on 4 vCPUs (Intel Xeon)."]}}